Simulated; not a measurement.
{"formula": "Rb2Cd2Po2S", "space_group": "C2/m", "property": "Bader charges", "method": {"name": "r²SCAN+rVV10, with Bader's analysis of the density", "program": "our DFT code", "known_error": "In our tests on over 100 crystals, our DFT code's and VASP's mean charges of an element differed by 0.01 e in the median, and by about 0.3 e at most, in perchlorates, where our DFT code's match a calculation with all the electrons."}, "notes": ["A Bader charge is not an oxidation state: in a salt it's usually smaller, and in an alloy it also counts how the atoms share the space.", "Our own script averages the atoms' charges, and gives any maximum of the density on a bond between two like atoms of a non-metal or metalloid to those atoms.", "The values leave out spin–orbit coupling.", "The remaining notes are on the crystal's structure and ground state.", "Nearly all the compounds of Po from which the hull is built are copies of like elements' compounds, so a missing competing phase is likelier than usual.", "Without spin–orbit coupling, the gap in r²SCAN+rVV10 of a compound of Pb, Bi or Po can be far wider than the real one, as it is in PbTe and Bi₂Te₃.", "With spin–orbit coupling a gap in r²SCAN+rVV10 is usually too narrow, so it needn't be nearer the real one than the gap without."], "structure": {"cell": {"a": 14.61, "b": 4.665, "c": 8.612, "beta": 121.38}, "sites": [["Rb", "4i", 0.4483, 0, 0.7005], ["Cd", "4i", 0.189, 0, 0.0748], ["Po", "4i", 0.1825, 0, 0.7184], ["S", "2a", 0, 0, 0]], "relaxed_in": "r²SCAN+rVV10", "starting_structure": "a guess, made by putting other elements into another crystal's structure, with its cell estimated from like compounds, by learned potentials and a fit to DFT's volumes"}, "values": {"mean_charges_e": {"Rb": 0.79, "Cd": 0.59, "Po": -0.79, "S": -1.19}, "mean_basin_volumes_Å3": {"Rb": 30.1, "Cd": 23.8, "Po": 54.2, "S": 34.4}}, "ground_state": {"method": "r²SCAN+rVV10", "program": "our DFT code", "energy_above_hull_meV_per_atom": 0, "magnetic_order": "none"}, "run_times": {"this_property": ["Our DFT code, r²SCAN+rVV10 single point with Bader charges (7 atoms, 189 k-points): 56 s on 4 vCPUs (Intel Xeon)."]}}